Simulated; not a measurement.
{"material": "amorphous SiO₂/largely crystalline HfO₂ with an oxide layer of 50% Sc and 50% Sr", "family": "dipole layers between amorphous silica and largely crystalline hafnia", "design": {"dopant": "Sr", "codopant": "Sc", "share": 50}, "added_cations_1e14_per_cm2": {"Sc": 3.63, "Sr": 3.63}, "method": "Learned potentials made this structure. NEP89 quenched the two films, and PET-MAD relaxed them, and then, with every mass set to 25 u, melted the middle of the stack at 5000 K, held it at 3200 K for 4.5 ps, cooled it to 1400 K in 9 ps and then to 100 K, and relaxed it. r²SCAN at 500 eV (PAW, Γ point, dipole correction) then relaxed it for up to 12 steps, towards 0.12 eV/Å. Atoms tagged 0 stayed where the potentials put them, and those tagged 2 moved as one body. The undoped stacks' and crystalline oxides' values were calculated beforehand in the DFT code, with the same PAW files. A threshold shift is the vacuum step of a blank, which is the same stack with a layer of HfO₂, less this stack's.", "check_against_measurements": "This method missed its check: for six elements, differences between mean shifts were 0.32 V off, where 0.25 was allowed and predicting no change gives 0.44. That supports a large change's direction, and not its size. The other quantities are unchecked. Measured with Sc alone, in other stacks: −0.05 V for a whole film of its oxide, with fixed charge taken out (Adachi et al., ECS Transactions 11(4), 157, 2007). Measured with Sr alone, in other stacks: the most negative of five caps of unknown dose (Kirsch et al., Applied Physics Letters, 2008), whose shifts were 0.25 to 0.6 V in size (Sivasubramani et al., VLSI Symposium 2007).", "limits": "There is no silicon channel, gate metal or fixed charge, and the layer was put at the interface by hand. The potentials have no explicit long-range electrostatics. PET-MAD's energies favour large dipoles more than r²SCAN's do, so it probably exaggerates differences between layers. The slab's free faces can set its gap. The melt's height is fixed by an assumed volume for each oxide, which the added thickness mostly repeats.", "note": "This is one small glass. Its step scatters from glass to glass by 0.6 to 1.2 V, depending on the layer, so only the mean of many is a prediction. A state's shares are as the DFT code divides it among the atoms, and another division would give other shares.", "zero_of_the_shifts": "The blank only adds HfO₂ to HfO₂, which should shift nothing, yet its vacuum step lies 0.26 ± 0.05 V from that of the stack with no layer, for an unknown cause. So the zero of these shifts is unsure by about that much, and those from the blank were mostly more negative than the measured ones.", "threshold_shift_of_all_cells_V": {"mean": -0.715, "standard_error": 0.079, "cells": 128, "mean_from_the_stack_with_no_layer": -0.45}, "r2SCAN": {"vacuum_step_hafnia_less_silica_eV": -1.919, "slab_gap_eV": 3.295, "highest_filled_state_shares": {"Si": 0.04, "O": 0.95, "Hf": 0.0, "Sr": 0.02, "Sc": 0.0}, "lowest_empty_state_shares": {"Si": 0.0, "O": 0.41, "Hf": 0.58, "Sr": 0.0, "Sc": 0.0}, "threshold_shift_V": 0.314, "largest_force_left_eV_per_angstrom": 0.332, "dopants": {"Sc": {"effective_coordination_number": 4.78, "oxygen_bond_angstrom": 2.051, "share_of_its_oxygens_on_Si": 0.63, "share_of_its_oxygens_on_Hf": 0.47}, "Sr": {"effective_coordination_number": 4.99, "oxygen_bond_angstrom": 2.529, "share_of_its_oxygens_on_Si": 0.6, "share_of_its_oxygens_on_Hf": 0.45}}, "Si_O_Si_bridges": 39, "oxygens_on_one_Si": 18, "O_O_bonds": 0}, "structure_from_the_learned_potentials": {"cell_angstrom": [10.5, 10.5, 29.0], "elements": "Si Si O O Si O O Si O Si Si Si O O O O Si Si O O O O Si O O O O O Si O Si O O O O O Si O Si O Si O O O O O O O O O Si O Si Si Si Si O Si O O O O O Si Si O O O O O O Si O Hf O Hf O O O O O O O O O Hf O Hf Hf O O O O O O Hf Hf O Hf Hf O O O O O O Hf Hf O Hf Hf Hf O O Hf O Hf O O Hf O Hf O O Hf Hf O Hf O O O O O O Hf O O O O Hf O Hf O O Sr O Sr O O O Sr Sc Sc O O O Sc O O Sc O Sr", "tags": "011000010001101000101101010110100101011010111000000101110001111011010101222121111121211212211212111121122221112122212222222212112221112211221111111111111111111111", "positions_angstrom": [[4.136, 7.156, 6.378], [7.241, 3.302, 12.751], [3.114, 1.972, 15.306], [8.192, 3.64, 8.697], [0.783, 10.255, 6.03], [3.46, 0.611, 9.062], [5.888, 6.121, 8.597], [1.126, 6.958, 11.675], [10.328, 5.417, 7.975], [1.398, 2.364, 6.524], [1.23, 7.497, 5.949], [5.655, 8.863, 14.921], [7.795, 8.113, 11.389], [1.045, 3.868, 6.1], [1.956, 3.707, 9.49], [9.166, 0.664, 8.895], [3.33, 0.616, 7.455], [4.938, 7.411, 8.994], [6.77, 9.386, 13.819], [4.761, 0.127, 6.916], [8.731, 3.737, 13.256], [4.037, 6.025, 13.383], [5.347, 4.935, 7.575], [6.053, 4.408, 12.746], [4.253, 4.158, 8.484], [9.037, 0.203, 12.841], [7.31, 9.97, 7.131], [1.155, 6.488, 10.094], [8.813, 7.018, 10.805], [4.71, 5.647, 6.259], [8.605, 3.831, 10.215], [0.608, 2.029, 7.905], [0.932, 1.259, 5.395], [1.487, 1.377, 10.507], [3.703, 7.352, 7.937], [1.497, 5.861, 12.848], [5.804, 9.42, 7.2], [3.981, 4.91, 11.006], [2.57, 3.083, 14.339], [8.168, 1.87, 6.75], [0.84, 2.503, 9.498], [9.794, 10.191, 6.627], [2.36, 4.643, 14.955], [7.577, 2.919, 11.146], [1.973, 8.257, 11.968], [0.265, 6.257, 5.506], [1.03, 7.616, 7.579], [5.348, 8.243, 6.131], [2.071, 10.156, 7.048], [5.714, 8.797, 8.703], [7.937, 3.423, 7.123], [10.074, 3.116, 10.366], [8.584, 0.428, 7.374], [3.121, 1.052, 10.561], [3.533, 3.827, 9.883], [2.578, 6.088, 14.174], [6.418, 3.913, 6.946], [10.377, 4.962, 6.413], [2.784, 7.264, 5.521], [3.641, 0.016, 11.637], [10.01, 7.229, 11.959], [8.529, 5.398, 10.696], [9.273, 1.79, 15.221], [0.256, 6.779, 8.744], [4.448, 4.662, 12.548], [8.515, 7.051, 14.45], [2.973, 2.084, 6.825], [9.409, 7.476, 9.349], [0.846, 8.879, 5.179], [3.972, 2.445, 10.608], [8.918, 4.305, 6.168], [10.229, 2.003, 16.513], [3.534, 0.343, 23.757], [10.154, 7.34, 22.293], [6.02, 2.091, 21.993], [8.381, 7.733, 16.273], [6.018, 5.59, 22.0], [4.296, 8.739, 14.1], [5.623, 10.257, 15.842], [0.812, 0.822, 16.65], [8.701, 9.544, 15.486], [7.044, 1.559, 16.786], [0.768, 9.089, 22.001], [2.14, 7.279, 15.097], [0.766, 5.592, 22.007], [5.945, 7.436, 18.274], [7.363, 3.768, 19.26], [2.241, 2.092, 23.385], [5.888, 0.307, 17.915], [8.782, 3.84, 23.762], [8.743, 2.096, 21.798], [1.989, 5.489, 18.205], [4.594, 1.819, 18.039], [3.496, 2.098, 21.801], [7.257, 0.555, 19.496], [10.153, 3.841, 22.29], [0.551, 4.126, 18.477], [6.862, 1.974, 13.596], [7.472, 0.645, 15.013], [8.494, 2.152, 19.715], [6.018, 9.09, 21.998], [4.75, 7.371, 20.112], [9.838, 3.751, 20.148], [3.494, 9.089, 21.805], [3.532, 3.84, 23.76], [8.74, 5.59, 21.805], [2.24, 5.59, 23.39], [0.925, 7.351, 18.063], [4.67, 9.084, 18.092], [8.347, 9.29, 19.693], [2.24, 9.089, 23.388], [3.299, 9.128, 19.624], [8.782, 0.343, 23.752], [8.781, 7.341, 23.763], [7.489, 9.089, 23.386], [2.188, 7.395, 19.833], [10.157, 0.341, 22.285], [6.341, 3.839, 23.811], [3.491, 5.59, 21.803], [7.491, 2.092, 23.382], [3.531, 7.34, 23.758], [4.906, 0.341, 22.287], [6.343, 0.343, 23.811], [1.091, 3.839, 23.817], [3.514, 5.73, 19.605], [7.489, 5.589, 23.388], [3.649, 3.402, 13.143], [3.501, 1.981, 19.701], [1.094, 0.342, 23.811], [1.091, 7.343, 23.821], [6.341, 7.341, 23.814], [9.76, 0.383, 20.191], [7.561, 6.174, 17.722], [4.686, 0.256, 20.17], [4.903, 3.84, 22.286], [8.743, 9.087, 21.803], [4.347, 3.875, 20.117], [10.114, 6.005, 19.107], [0.769, 2.092, 21.998], [4.904, 7.338, 22.287], [10.177, 6.909, 16.586], [8.27, 5.57, 19.6], [2.169, 0.322, 19.777], [1.842, 2.863, 19.076], [2.708, 10.085, 15.571], [10.007, 8.77, 18.736], [10.21, 5.244, 14.609], [4.541, 7.562, 10.533], [1.962, 9.09, 17.87], [9.63, 1.922, 18.072], [7.717, 0.086, 10.624], [8.613, 8.692, 13.3], [3.877, 8.602, 12.065], [7.455, 7.411, 19.962], [6.156, 7.699, 15.972], [1.086, 2.719, 13.712], [9.874, 2.003, 13.221], [0.134, 3.599, 16.568], [4.762, 5.828, 18.047], [0.622, 0.1, 18.557], [7.334, 9.034, 17.921], [5.82, 3.768, 17.247]]}, "structure_after_r2SCAN": {"cell_angstrom": [10.5, 10.5, 29.0], "elements": "Si Si O O Si O O Si O Si Si Si O O O O Si Si O O O O Si O O O O O Si O Si O O O O O Si O Si O Si O O O O O O O O O Si O Si Si Si Si O Si O O O O O Si Si O O O O O O Si O Hf O Hf O O O O O O O O O Hf O Hf Hf O O O O O O Hf Hf O Hf Hf O O O O O O Hf Hf O Hf Hf Hf O O Hf O Hf O O Hf O Hf O O Hf Hf O Hf O O O O O O Hf O O O O Hf O Hf O O Sr O Sr O O O Sr Sc Sc O O O Sc O O Sc O Sr", "tags": "011000010001101000101101010110100101011010111000000101110001111011010101222121111121211212211212111121122221112122212222222212112221112211221111111111111111111111", "positions_angstrom": [[4.136, 7.156, 6.378], [6.954, 2.994, 12.536], [3.108, 2.109, 15.157], [8.192, 3.64, 8.697], [0.783, 10.255, 6.03], [3.46, 0.611, 9.062], [5.888, 6.121, 8.597], [0.996, 7.125, 11.634], [10.328, 5.417, 7.975], [1.398, 2.364, 6.524], [1.23, 7.497, 5.949], [5.322, 8.503, 14.561], [7.55, 7.859, 11.104], [1.045, 3.868, 6.1], [1.863, 3.726, 9.488], [9.166, 0.664, 8.895], [3.33, 0.616, 7.455], [4.938, 7.411, 8.994], [6.332, 9.075, 13.382], [4.761, 0.127, 6.916], [8.478, 3.321, 13.005], [3.898, 5.706, 13.587], [5.347, 4.935, 7.575], [5.832, 4.168, 12.661], [4.253, 4.158, 8.484], [8.706, -0.061, 12.45], [7.31, 9.97, 7.131], [1.122, 6.527, 10.107], [8.697, 6.86, 10.66], [4.71, 5.647, 6.259], [8.51, 3.676, 10.229], [0.608, 2.029, 7.905], [0.932, 1.259, 5.395], [1.484, 1.379, 10.493], [3.703, 7.352, 7.937], [1.415, 6.159, 12.899], [5.804, 9.42, 7.2], [3.828, 4.973, 10.992], [2.287, 2.937, 14.102], [8.168, 1.87, 6.75], [0.785, 2.478, 9.5], [9.794, 10.191, 6.627], [1.879, 4.436, 14.675], [7.32, 2.757, 10.922], [1.751, 8.499, 11.778], [0.265, 6.257, 5.506], [1.03, 7.616, 7.579], [5.348, 8.243, 6.131], [2.071, 10.156, 7.048], [5.714, 8.797, 8.703], [7.937, 3.423, 7.123], [9.983, 2.958, 10.431], [8.584, 0.428, 7.374], [3.12, 1.127, 10.54], [3.45, 3.885, 9.842], [2.404, 5.923, 14.24], [6.418, 3.913, 6.946], [10.377, 4.962, 6.413], [2.784, 7.264, 5.521], [3.659, 0.157, 11.665], [9.853, 7.216, 11.839], [8.52, 5.235, 10.734], [8.959, 1.36, 14.753], [0.256, 6.779, 8.744], [4.246, 4.527, 12.501], [8.153, 6.724, 14.027], [2.973, 2.084, 6.825], [9.336, 7.388, 9.257], [0.846, 8.879, 5.179], [3.973, 2.508, 10.506], [8.918, 4.305, 6.168], [9.943, 1.622, 15.997], [3.236, -0.14, 23.161], [9.855, 6.858, 21.697], [5.722, 1.608, 21.397], [8.155, 7.348, 15.883], [5.719, 5.108, 21.404], [3.864, 8.439, 13.892], [5.338, 9.894, 15.473], [0.609, 0.528, 16.085], [8.35, 9.19, 15.026], [6.731, 1.154, 16.471], [0.47, 8.606, 21.405], [2.11, 6.873, 15.49], [0.468, 5.109, 21.411], [5.666, 6.947, 17.728], [7.071, 3.329, 18.668], [1.942, 1.609, 22.789], [5.599, -0.193, 17.604], [8.484, 3.357, 23.166], [8.445, 1.614, 21.202], [1.784, 4.97, 17.615], [4.102, 1.154, 17.433], [3.198, 1.615, 21.205], [7.012, 0.052, 19.092], [9.855, 3.358, 21.694], [0.275, 3.738, 17.916], [6.452, 1.687, 13.328], [7.137, 0.313, 14.671], [8.162, 1.723, 19.105], [5.72, 8.607, 21.402], [4.477, 6.877, 19.544], [9.529, 3.31, 19.555], [3.196, 8.606, 21.209], [3.233, 3.358, 23.164], [8.442, 5.107, 21.209], [1.941, 5.107, 22.794], [0.879, 6.928, 17.223], [4.391, 8.594, 17.57], [8.161, 8.805, 19.092], [1.941, 8.606, 22.792], [2.988, 8.671, 19.051], [8.484, -0.139, 23.156], [8.482, 6.858, 23.167], [7.19, 8.606, 22.79], [1.93, 6.932, 19.128], [9.858, -0.142, 21.689], [6.043, 3.357, 23.215], [3.193, 5.107, 21.207], [7.192, 1.609, 22.786], [3.233, 6.857, 23.162], [4.608, -0.141, 21.691], [6.045, -0.14, 23.215], [0.793, 3.356, 23.221], [3.264, 5.246, 19.004], [7.19, 5.107, 22.792], [3.296, 3.283, 12.867], [3.117, 1.508, 19.134], [0.795, -0.141, 23.215], [0.792, 6.86, 23.225], [6.042, 6.858, 23.218], [9.521, -0.122, 19.608], [7.345, 5.795, 17.144], [4.429, -0.204, 19.576], [4.604, 3.358, 21.69], [8.444, 8.604, 21.207], [4.026, 3.37, 19.509], [9.885, 5.582, 18.46], [0.47, 1.61, 21.402], [4.605, 6.856, 21.691], [9.932, 6.464, 15.942], [8.044, 5.103, 18.979], [1.86, -0.15, 19.308], [1.466, 2.348, 18.503], [2.763, 10.216, 15.396], [9.7, 8.351, 17.904], [9.878, 4.965, 14.065], [4.461, 7.582, 10.501], [1.722, 8.793, 17.33], [9.327, 1.4, 17.511], [7.461, -0.194, 10.317], [8.262, 8.429, 13.014], [3.699, 8.718, 11.898], [7.232, 6.932, 19.403], [5.868, 7.311, 15.514], [0.904, 2.304, 13.528], [9.692, 1.628, 12.816], [-0.256, 3.23, 16.055], [4.531, 5.324, 17.473], [0.338, -0.302, 17.987], [7.013, 8.618, 17.423], [5.105, 3.128, 16.436]]}, "run_times": ["melt and quench of 2 cells with the learned potential PET-MAD, 64 runs (162 atoms): 1,805 to 4,701 s each on 4 vCPUs (AMD EPYC, Intel Xeon).", "r²SCAN relaxation, 128 runs (162 atoms): 118 to 1,779 s each on 16 vCPUs (AMD EPYC, Intel Xeon).", "HSE06 single point, 4 runs (162 atoms): 430 to 992 s each on 16 vCPUs (AMD EPYC, Intel Xeon)."]}